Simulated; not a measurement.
{"formula": "TiIrCuSn", "space_group": "F-43m", "property": "band gap", "method": {"name": "HSE06, without phonons or spin–orbit coupling, but for the values that name the coupling", "program": "dft", "known_error": "In our tests on nine compounds of Pd, Pt or Ir without moments, none an oxide, fluoride or chloride, HSE06 missed the measured gap by 0.3 eV on average, either way."}, "notes": ["In our tests on eight semiconductors of Ru or Ir, HSE06's gaps were 0.3 eV wider than measured on average, and r²SCAN's were the nearer in six.", "HSE06's band edges were sought on its k-mesh, at points where the ground state's bands lie at or near their edges, and where its own levels pointed to a narrower gap. So a place that symmetry doesn't fix is usually taken from those bands, and is only rough.", "The change that spin–orbit coupling makes to the gap is from HSE06 made self-consistent with it.", "Coordinates of k are in the reciprocal axes of the conventional cell."], "values": {"band_gap_eV": 0.84, "gap_type": "indirect", "valence_top_at": "near k = (0.39, 0.39, 0.02)", "conduction_bottom_at": "X", "least_direct_gap_eV": 1.48, "least_direct_gap_at": "L", "band_gap_with_spin_orbit_eV": 0.86, "least_direct_gap_with_spin_orbit_eV": 1.44}, "structure": {"cell": {"a": 6.284}, "sites": [["Ti", "4a", 0, 0, 0], ["Ir", "4c", 0.25, 0.25, 0.25], ["Cu", "4d", 0.75, 0.75, 0.75], ["Sn", "4b", 0.5, 0.5, 0.5]], "relaxed_in": "r²SCAN", "starting_structure": "a calculated one from the Open Quantum Materials Database"}, "ground_state": {"method": "r²SCAN", "program": "dft", "energy_above_hull_meV_per_atom": 107, "band_gap_eV": 0.46, "band_gap_with_spin_orbit_eV": 0.46, "magnetic_order": "none"}, "run_times": {"this_property": ["HSE06 single point with band energies, 2 runs (4 atoms): 4 s (4×4×4 k-mesh, bands at 1 k-point) and 11 s (6×6×6 k-mesh, bands at 3 k-points) on 16 vCPUs.", "HSE06+SOC single point with band energies (4 atoms, 4×4×4 k-mesh, bands at 1 k-point): 18 s on 16 vCPUs (Intel Xeon).", "Together these used 8.8 vCPU-minutes."]}}